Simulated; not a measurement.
{"formula": "MoF3", "space_group": "Pm-3m", "property": "Bader charges", "method": {"name": "r²SCAN+U (U = 2.7 eV on Mo), with Bader's analysis of the density", "program": "our DFT code", "known_error": "In our tests on over 100 crystals, our DFT code's and VASP's mean charges of an element differed by 0.01 e in the median, and by about 0.3 e at most, in perchlorates, where our DFT code's match a calculation with all the electrons."}, "notes": ["A Bader charge is not an oxidation state: in a salt it's usually smaller, and in an alloy it also counts how the atoms share the space.", "Our own script averages the atoms' charges, and gives any maximum of the density on a bond between two like atoms of a non-metal or metalloid to those atoms.", "The remaining notes are on the crystal's structure and ground state.", "A real form can lie above another if it is made at high pressure or temperature. DFT can also misrank two forms, as r²SCAN puts rutile above anatase, and hcp Co above bcc.", "The gap in r²SCAN+U may be too narrow, but a U on Mo or W can also open a gap in a crystal that is really a metal.", "r²SCAN+U can choose the wrong magnetic order, or give one to a crystal that really has none."], "values": {"mean_charges_e": {"Mo": 2.25, "F": -0.75}, "mean_basin_volumes_Å3": {"Mo": 12.9, "F": 15.9}}, "structure": {"cell": {"a": 4.11}, "sites": [["Mo", "1a", 0, 0, 0], ["F", "3d", 0.5, 0, 0]], "relaxed_in": "r²SCAN+U (U = 2.7 eV on Mo)", "starting_structure": "a calculated one from the Materials Project"}, "ground_state": {"method": "r²SCAN+U", "program": "our DFT code", "energy_above_hull_meV_per_atom": 28, "magnetic_order": "antiferromagnetic"}, "notes_on_the_results": {"notes": ["The basins leave out 13% of the cell, where the density is under 0.001 electrons per bohr³.", "The remaining notes are on the crystal's structure and ground state.", "The crystal lies 28 meV per atom above another structure of this formula, a measured one (COD 4124659) in space group R-3c."]}, "run_times": {"this_property": ["Our DFT code, r²SCAN+U single point with Bader charges (8 atoms, 7×7×7 k-mesh, spin-polarised): 9 s on 4 vCPUs (AMD EPYC)."]}}